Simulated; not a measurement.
{"formula": "Y2ZnSe4", "space_group": "Fd-3m", "property": "point defect", "of": {"defect": "Y vacancy"}, "method": {"name": "r²SCAN+rVV10 supercell at one k-point, searched from several starting structures in PBEsol, corrected for its size, and set against HSE06's band edges", "program": "VASP 6.6.1, with our DFT code for the band edges and the permittivity, and pydefect 0.10.1 for the correction", "known_error": "This sort of defect wasn't checked systematically, but donors' levels deeper than 0.1 eV were 0.4 eV from measured ones on average, and anion vacancies' 0.6 eV, and localised holes were up to 0.8 eV too deep; formation energies were 0.5 eV off for Schottky and Frenkel pairs, nearly all in halides, and a like calculation of neutral oxygen vacancies was 0.8 eV off."}, "notes": ["Charges from +3 to −3 were calculated, in a supercell of 56 atoms whose images lie 11.4 Å apart. There, at one mean-value k-point, away from Γ, VASP relaxed 43 defect structures with PBEsol, and then, with r²SCAN+rVV10, the best at each charge that the defect held. A relaxation stops, often at its first step in the second functional, once it is predicted to gain under 4 meV more in the first or 8 meV in the second, and that gain is counted. One that runs out of steps may have up to 50 meV left. The size correction (after Kumagai and Oba) uses a static permittivity of 14.6.", "The remaining notes are on the crystal's structure and ground state.", "A real form can lie above another if it is made at high pressure or temperature. DFT can also misrank two forms, as r²SCAN puts rutile above anatase, and hcp Co above bcc."], "caution": "Some of these results are doubtful; see the notes after them.", "structure": {"origin_choice": 2, "cell": {"a": 11.412}, "sites": [["Y", "16c", 0, 0, 0], ["Zn", "8b", 0.375, 0.375, 0.375], ["Se", "32e", 0.2492, 0.2492, 0.2492]], "relaxed_in": "r²SCAN+rVV10", "starting_structure": "a calculated one from the Materials Project"}, "values": {"host_band_gap_eV": 1.06, "stable_charges": null, "transition_levels": [{"charges": "+3/+1", "above_valence_band_eV": 0.2, "below_conduction_band_eV": 0.86}, {"charges": "+1/-2", "above_valence_band_eV": null, "below_conduction_band_eV": null}, {"charges": "-2/-3", "above_valence_band_eV": null, "below_conduction_band_eV": null}], "formation_energy_with_fermi_level_at_valence_band_top_eV": {"+3": 2.0, "+2": 2.21, "+1": 2.4, "-1": 4.36, "-2": null, "-3": 5.59}, "formation_energy_with_fermi_level_in_mid_gap_eV": 2.92, "growth_for_these_energies": {"favours_the_defect": "most", "chemical_potentials_from_elements_at_0_K_eV": {"Y": -5.13}, "in_equilibrium_with": ["the phases into which the crystal would decompose, in its place", "solid Y₂Se₃ from the Materials Project", "solid Y₈Se₁₅ (structure by analogy)"]}, "opposite_growth": {"chemical_potentials_from_elements_at_0_K_eV": {"Y": -2.99}, "in_equilibrium_with": ["the phases into which the crystal would decompose, in its place", "elemental Zn", "solid Y₂Se₃ from the Materials Project", "solid ZnSe from the Materials Project"], "adds_to_formation_energy_eV": 2.14}, "unpaired_electrons": {"+3": 0, "+1": 0, "-2": null, "-3": 0}}, "ground_state": {"method": "r²SCAN+rVV10", "program": "our DFT code", "energy_above_hull_meV_per_atom": 47, "magnetic_order": "none"}, "notes_on_the_results": {"notes": ["Aligned by the mean electrostatic potential, HSE06's valence-band top lies 0.28 eV below r²SCAN+rVV10's, and its conduction-band bottom 0.16 eV above r²SCAN+rVV10's, whose gap is 0.62 eV with the supercell's settings. Unless it is said below, a deep level stays put while those edges move, so its depth changes by that edge's shift.", "The level (+3/+1) takes more than one electron at once, but there the charge +2 lies 0.01 eV higher, so near that a negative U isn't shown. At the level (−2/−3) the hole is localised on a single Se (one with 2 Y and 1 Zn neighbours). Its energy is taken from the orbital that it empties, in the distorted cell with that orbital filled, since r²SCAN would spread it out, and moves with the valence-band top from r²SCAN to HSE06.", "At a charge of −3, its 6 nearest Se (at first 2.84 Å away) move by under 0.05 Å on average. At a charge of +1, one Se atom nearby moves 2.4 Å, into the empty site, and then has 4 Se at 2.53 to 2.96 Å. At a charge of +3, one Se atom nearby moves 3.2 Å, into the empty site, and then has 5 Se at 2.39 to 2.81 Å. At a charge of −2 the defect has the localised hole. 57% of its orbital is on one Se, with 7% on another Se nearby. The first Se's bond to Zn, of 2.39 Å, lengthens by 0.08 Å, and its 2 bonds to Y, of 2.77 Å, lengthen by 0.15 Å.", "At a charge of −1 it or the atoms near it can rearrange, but the best such structure that was found misses being stable by 0.53 eV where it comes nearest: one Se atom nearby moves 2.5 Å, into the empty site, and then has 1 Se at 2.42 Å and 2 Y at 2.85 to 2.89 Å.", "These energies put the crystal 47 meV per atom above its competing phases of other formulas, so it is taken as level with them, which narrows the chemical potentials' range or fixes them.", "At a charge of −1 or above, the vacancy's holes can bond the anions around it in many ways. So further starting structures brought those anions together, or moved one towards the empty site. The most promising new structures, if any, were also relaxed in r²SCAN+rVV10, and count where it finds them clearly lower. A still lower one isn't ruled out. That near the valence-band top, and at so high a charge, (+3/+1) may not lie in the gap at all, given the error of the correction for the cell's size.", "With the Fermi level at the conduction-band bottom, Zn on Y's site and a distant vacancy of Zn together cost 0.8 eV less, so there this vacancy may turn into such a pair.", "The size correction reaches 1.6 eV, so the energy at a charge of −3 is less sure. The level (+3/+1) lies inside r²SCAN's own valence band, and would leave the gap if it moved with that edge to HSE06's. At a charge of +1 and +3 it has in effect become Se on Y's site beside a vacancy of Se. No barrier to that change was calculated, so a plain vacancy may persist, with other levels. Only the nearest neighbours are listed, so longer bonds may be left out.", "Separate calculations, on this crystal or similar ones, suggest that, at a charge of −2, the vacancy may have a lower structure than this search found, in which an atom of another element has left its own site for the empty one. So the values that this is estimated to change most aren't given, and others may be off by some tenths of an eV. The other values and notes are for the structures that were found, which may persist behind a barrier that wasn't calculated.", "The remaining notes are on the crystal's structure and ground state.", "Another structure of this formula, one built by analogy with a form of Y₂ZnS₄, in space group Pnma, lies 24 meV per atom below the crystal.", "At its size, the gap in r²SCAN+rVV10 is typically 20 to 40% too narrow, by our tests, and can be under half the real one."]}, "run_times": {"this_property": ["Our DFT code, r²SCAN single point, 2 runs (14 atoms): 7 s (3×3×3 k-mesh) and 12 s (5×5×5 k-mesh) on 4 vCPUs (AMD EPYC).", "Our DFT code, r²SCAN single point with band energies, 2 runs (14 atoms, 4×4×4 k-mesh): 11 s (bands at 2 k-points) and 21 s (bands at 32 k-points) on 4 vCPUs (AMD EPYC).", "Our DFT code, HSE06 single point (14 atoms, 4×4×4 k-mesh): 40 s on 16 vCPUs (Intel Xeon).", "Our DFT code, r²SCAN single point with band energies (14 atoms, 4×4×4 k-mesh, bands at 4 k-points): 13 s on 4 vCPUs (Intel Xeon).", "Our DFT code, r²SCAN DFPT Γ-point phonons, permittivity and Born charges with their ground state (14 atoms, 5×5×5 k-mesh, 7×7×7 k-mesh for the density and further k-points of its own for the field's response): 74 s on 16 vCPUs (AMD EPYC).", "pydefect, finite-size charge corrections, 59 runs: 2 to 6 s each on 4 vCPUs, summing to 2.4 min.", "Its runs, timed or not, include those on the perfect crystal, and any on an element, but not those behind its hull of competing phases."]}}